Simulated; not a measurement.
{"formula": "C12H19N3O4", "space_group": "Pc", "property": "refractive index and optical absorption", "method": {"name": "r²SCAN+rVV10 by independent particles, moved to HSE06's gap, without excitons, local fields, phonons or spin–orbit coupling", "program": "dft", "known_error": "In our tests on three crystals of molecules or rare-gas atoms the refractive index was 6 to 9% too high, partly because their relaxed cells are denser than the measured ones."}, "notes": ["Local fields, which are strong in a molecule or a molecular ion, would lower the index most along its bonds, and can halve the birefringence, though they hardly changed a carbonate's.", "The onsets rest on HSE06's gap, which is too narrow in such crystals, and leave out excitons, which lower a real edge and so take back much of that error, or reverse it. In our two tests, that gap lay 0.3 and 0.4 eV above the measured edge of absorption.", "Coordinates of k are in the reciprocal axes of the conventional cell.", "The remaining notes are on the crystal's structure and ground state.", "In a crystal of molecules, the gap in r²SCAN+rVV10 was typically 35 to 45% narrower than by G₀W₀ in our tests."], "caution": "Some of these results are doubtful; see the notes after them.", "values": {"refractive_index_at_long_wavelengths": 1.79, "electronic_permittivity": 3.2, "refractive_index_at_589_nm": 1.95, "refractive_index_at_589_nm_by_polarisation": {"at 47° from a": 1.56, "along b": 2.11, "at 38° from c": 2.12}, "birefringence_at_long_wavelengths": 0.356, "birefringence_at_589_nm": 0.557, "abbe_number": 3.6, "onset_of_direct_absorption_at_1_per_μm_eV": 2.88, "onset_above_band_gap_eV": 0.08, "onset_of_direct_absorption_at_10_per_μm_eV": 2.88, "direct_absorption_at_589_nm_per_μm": 0, "efficiency_of_an_ideal_solar_cell_0.5_μm_thick_by_direct_absorption_percent": 4.5}, "structure": {"cell": {"a": 4.715, "b": 12.464, "c": 11.231, "beta": 99.24}, "sites": [["C", "2a", 0, 0.0131, 0], ["C", "2a", 0.0724, 0.2266, 0.9379], ["C", "2a", 0.1666, 0.0399, 0.9121], ["C", "2a", 0.1453, 0.4643, 0.6022], ["C", "2a", 0.2055, 0.1474, 0.8827], ["C", "2a", 0.3059, 0.3677, 0.565], ["C", "2a", 0.5303, 0.3196, 0.663], ["C", "2a", 0.5796, 0.2708, 0.165], ["C", "2a", 0.6361, 0.2112, 0.6258], ["C", "2a", 0.7123, 0.3018, 0.2925], ["C", "2a", 0.8705, 0.0922, 0.0577], ["C", "2a", 0.8997, 0.2014, 0.0267], ["H", "2a", 0.0985, 0.3102, 0.9146], ["H", "2a", 0.1461, 0.3069, 0.5301], ["H", "2a", 0.3391, 0.1657, 0.8157], ["H", "2a", 0.4382, 0.3122, 0.746], ["H", "2a", 0.391, 0.3212, 0.137], ["H", "2a", 0.4052, 0.3928, 0.4876], ["H", "2a", 0.461, 0.1529, 0.6095], ["H", "2a", 0.5032, 0.1885, 0.1666], ["H", "2a", 0.5609, 0.2814, 0.3526], ["H", "2a", 0.5868, 0.4609, 0.267], ["H", "2a", 0.7113, 0.375, 0.684], ["H", "2a", 0.8017, 0.1782, 0.6951], ["H", "2a", 0.7467, 0.0696, 0.1271], ["H", "2a", 0.7244, 0.2182, 0.5419], ["H", "2a", 0.8184, 0.359, 0.0538], ["H", "2a", 0.8363, 0.4435, 0.3918], ["H", "2a", 0.9122, 0.2583, 0.3213], ["H", "2a", 0.9384, 0.4409, 0.2555], ["H", "2a", 0.9756, 0.0702, 0.5227], ["O", "2a", 0.2272, 0.4942, 0.2047], ["O", "2a", 0.2465, 0.1372, 0.3733], ["O", "2a", 0.4568, 0.0162, 0.2787], ["O", "2a", 0.9326, 0.4989, 0.5293], ["N", "2a", 0.297, 0.0419, 0.3514], ["N", "2a", 0.7717, 0.4189, 0.302], ["N", "2a", 0.7726, 0.2825, 0.0779]], "relaxed_in": "r²SCAN+rVV10", "starting_structure": "a measured one from the Crystallography Open Database"}, "ground_state": {"method": "r²SCAN+rVV10", "program": "dft", "energy_above_hull_meV_per_atom": 209, "magnetic_order": "none"}, "notes_on_the_results": {"notes": ["Every transition is moved up by 0.68 eV, which makes the least direct gap 2.88 eV, as in HSE06. The band gap in HSE06 is 2.80 eV, and without phonons nothing is absorbed between the two.", "The transition across r²SCAN+rVV10's least direct gap, at the zone-boundary point k = (0.5, 0.5, 0), is allowed: its Kane energy 2|p|²/m is 1.17 eV, as a mean over polarisations. That is summed over the 2 transitions within about 0.03 eV of the lowest. Another strong transition lies only 0.06 eV higher, and isn't counted.", "Some polarisation reaches 1 per μm at 2.88 eV, but from 3.51 to 4.28 eV none does, and only at 4.38 eV do they all. The first polarisation lies along b and the last at 44° from c, 90° apart. In between, the strongest absorption falls back to 0.00 per μm, at 3.51 eV.", "Up to 10 eV, the mean ε₂, smoothed by 0.1 eV, has 6 peaks, of which the lowest in energy and the most prominent are 6.3 at 3.1 eV, 1.8 at 5.3 eV, 1.3 at 6.0 eV and 2.5 at 7.3 eV.", "Sunlight (AM1.5G) offers 3.1 mA/cm² above the band gap of 2.80 eV, of which a film 500 nm thick on a mirror, with no reflection at its front, absorbs 2.0 by direct transitions. With only the radiative loss of a perfect absorber with that gap, a film's efficiency would be 4.5%.", "A weaker band lies below the main absorption, and the onset at 1 per μm may be either's.", "The remaining notes are on the crystal's structure and ground state.", "Its volume ends 5% smaller than in the measured structure from which it began. The calculation leaves out thermal and zero-point expansion."]}, "run_times": {"this_property": ["HSE06 single point with band energies (76 atoms, 20 k-points, bands at 6 k-points): 86 s on 32 vCPUs (Intel Xeon).", "r²SCAN+rVV10 single point with independent-particle optics (76 atoms, 36 k-points, 18-point k-mesh for the optics, 274 bands, k·p interpolation between the k-points): 1.9 min on 16 vCPUs (Intel Xeon).", "r²SCAN+rVV10 single point with independent-particle optics (76 atoms, 36 k-points, 1 k-point for the optics, 95 empty bands): 40 s on 16 vCPUs (AMD EPYC).", "Together these used 87 vCPU-minutes."]}}